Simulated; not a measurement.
{"formula": "C8H18Cl2N2O2Zn", "space_group": "P-1", "property": "spin–orbit splittings at the band edges", "method": {"name": "r²SCAN with spin–orbit coupling", "program": "dft", "known_error": "In our tests on 11 semiconductors with no atom heavier than tellurium, r²SCAN's split-off energies were typically 5% under the measured ones (in Carrier and Wei, arXiv:cond-mat/0403409), while its gaps are usually too narrow, and its spin splittings have had only one test against measurement (Sakano et al., arXiv:1205.3005)."}, "notes": ["The bands, and so the gap, were made self-consistent with spin–orbit coupling, with no atom moved.", "The crystal has an inversion, which with time reversal keeps every level twofold, so no band's spins are split.", "The remaining notes are on the crystal's structure and ground state.", "In a crystal of molecules, the gap in r²SCAN+rVV10 was typically 35 to 45% narrower than by G₀W₀ in our tests."], "values": {"r²SCAN_gap_without_the_coupling_eV": 5.45, "r²SCAN_gap_with_the_coupling_eV": 5.45, "valence_top_at": "Γ", "conduction_bottom_at": "Γ", "valence_spin_splitting_meV": 0, "valence_spin_splitting_coefficient_α_eV_Å": 0, "conduction_spin_splitting_meV": 0, "conduction_spin_splitting_coefficient_α_eV_Å": 0}, "structure": {"cell": {"a": 8.217, "b": 8.155, "c": 9.388, "alpha": 90.32, "beta": 103.83, "gamma": 100.72}, "sites": [["N", "2i", 0.1449, 0.3503, 0.1562], ["N", "2i", 0.1967, 0.8145, 0.7018], ["H", "2i", -0.0104, 0.7984, 0.5175], ["H", "2i", 0.1028, 0.1457, 0.0064], ["H", "2i", 0.0952, 0.0318, 0.7085], ["H", "2i", 0.1068, 0.6351, 0.5249], ["H", "2i", 0.1669, 0.4317, 0.077], ["H", "2i", 0.1581, 0.0993, 0.1953], ["H", "2i", 0.1659, 0.8396, 0.3338], ["H", "2i", 0.237, 0.5449, 0.3188], ["H", "2i", 0.238, 0.3389, 0.3832], ["H", "2i", 0.2871, 0.0298, 0.8438], ["H", "2i", 0.3163, 0.7845, 0.7217], ["H", "2i", 0.3327, 0.2235, 0.6432], ["H", "2i", 0.3525, 0.8336, 0.4755], ["H", "2i", 0.399, 0.2974, 0.0264], ["H", "2i", 0.4042, 0.0921, 0.0905], ["H", "2i", 0.4531, 0.0609, 0.6564], ["H", "2i", 0.475, 0.5246, 0.2044], ["H", "2i", 0.4633, 0.5196, 0.6075], ["Zn", "2i", 0.1055, 0.6643, 0.8476], ["C", "2i", 0.1177, 0.7694, 0.5439], ["C", "2i", 0.1854, 0.1893, 0.1143], ["C", "2i", 0.2252, 0.8671, 0.4506], ["C", "2i", 0.2209, 0.9976, 0.7289], ["C", "2i", 0.2637, 0.4222, 0.2969], ["C", "2i", 0.3236, 0.0889, 0.629], ["C", "2i", 0.3716, 0.2121, 0.1116], ["C", "2i", 0.4473, 0.4366, 0.2874], ["O", "2i", 0.244, 0.0426, 0.4782], ["O", "2i", 0.4784, 0.2773, 0.2513], ["Cl", "2i", 0.1427, 0.41, 0.7862], ["Cl", "2i", 0.265, 0.7652, 0.0698]], "relaxed_in": "r²SCAN+rVV10", "starting_structure": "a measured one from the Crystallography Open Database"}, "ground_state": {"method": "r²SCAN+rVV10", "program": "dft", "energy_above_hull_meV_per_atom": 162, "magnetic_order": "none"}, "notes_on_the_results": {"notes": ["Without the coupling, neither edge is a threefold level that lies clear of the other bands, so no split-off energy is given.", "The remaining notes are on the crystal's structure and ground state.", "Its volume ends 5% smaller than in the measured structure from which it began. The calculation leaves out thermal and zero-point expansion."]}, "run_times": {"this_property": ["r²SCAN single point, 2 runs (66 atoms): 10 s (18 k-points) and 37 s (72 k-points) on 16 vCPUs.", "r²SCAN single point with band energies, 2 runs (66 atoms, 18 k-points): 9 s (bands at 7 k-points) and 20 s (bands at 96 k-points) on 16 vCPUs (AMD EPYC).", "r²SCAN+SOC single point with band energies (66 atoms, 18 k-points, with a search for the band edges over many further k-points): 31 s on 16 vCPUs (AMD EPYC).", "Together these used 29 vCPU-minutes."]}}